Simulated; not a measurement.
{"formula": "SnGeO3", "space_group": "R-3", "property": "effective masses", "method": {"name": "r²SCAN without spin–orbit coupling or phonons, as the bare bands' conductivity masses, averaged over each edge's carriers at 300 K", "program": "The DFT code and BoltzTraP2 26.3.1", "known_error": "In our tests against HSE06 with spin–orbit coupling, r²SCAN's mean masses were 8% off for the electrons of 12 semiconductors and 13% off for the holes of nine, which were mostly too light."}, "notes": ["A carrier's mass is the harmonic mean over directions.", "The distance to the next band is the least at one k-point, among the states within 0.1 eV of the edge.", "Coordinates of k are in the reciprocal axes of the conventional cell.", "The remaining notes are on the crystal's structure and ground state.", "The gap in r²SCAN is typically 20 to 30% too narrow, by our tests."], "caution": "The crystal's structure or ground state is in some doubt; see the notes after the results.", "structure": {"cell": {"a": 15.534, "c": 7.192}, "sites": [["Sn", "18f", 0.0308, 0.2475, 0.4791], ["Ge", "18f", 0.0372, 0.2202, 0.9798], ["O", "18f", 0.0056, 0.7443, 0.215], ["O", "18f", 0.0161, 0.4462, 0.8039], ["O", "18f", 0.0621, 0.8794, 0.9003]], "relaxed_in": "r²SCAN", "starting_structure": "a calculated one from the Alexandria database"}, "values": {"electron_mass_mₑ": 0.66, "electron_masses_by_direction_mₑ": {"in the ab plane": 0.81, "along c": 0.48}, "electron_density_of_states_mass_mₑ": 1.0, "effective_density_of_conduction_states_at_300_K_per_cm3": 2.6e+19, "conduction_bottom_at": "near k = (0, 0, 0.43)", "distance_to_the_next_conduction_band_eV": 0.68, "hole_mass_mₑ": 1.3, "hole_masses_by_direction_mₑ": {"in the ab plane": 1.2, "along c": 1.7}, "hole_density_of_states_mass_mₑ": 1.3, "effective_density_of_valence_states_at_300_K_per_cm3": 3.8e+19, "valence_top_at": "zone-boundary point k = (0, 1, 0.5)", "distance_to_the_next_valence_band_eV": 0.82}, "ground_state": {"method": "r²SCAN", "program": "dft", "energy_above_hull_meV_per_atom": 62, "magnetic_order": "none"}, "notes_on_the_results": {"notes": ["The remaining notes are on the crystal's structure and ground state.", "Another structure of this formula, one from OQMD in space group R-3 too but with its atoms arranged differently, lies 61 meV per atom below the crystal."]}, "run_times": {"this_property": ["r²SCAN single point with band energies, 5 runs (30 atoms, 28 k-points): from 13 s (bands at 26 k-points) to 52 s (bands at 320 k-points) on 16 vCPUs (AMD EPYC), summing to 3.3 min.", "r²SCAN single point with band energies (30 atoms, 28 k-points, bands at 1 k-point): 18 s on 4 vCPUs (AMD EPYC).", "BoltzTraP2, band interpolation and Boltzmann transport (30 atoms, 2 bands, 332 irreducible k-points): 3 s on 4 vCPUs (AMD EPYC).", "Together these used 54 vCPU-minutes."]}}